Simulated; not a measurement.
{"formula": "VRu2Ir", "space_group": "Ama2", "property": "relaxed structure and formation energy", "method": {"name": "r²SCAN", "program": "dft", "known_error": "On magnetic metals in our tests, it missed measured formation enthalpies by 0.08 eV per atom and volumes by 2% on average. Its competing phases and elements may have used any of our builds. Put on one zero, their energies agreed within 0.13 meV per atom in nine of ten, but about one magnetic run in fifty ended in another state."}, "notes": ["A learned potential took the relaxation's first steps, and DFT finished it. No distortion of lower symmetry was looked for, except any that an order of spins or orbitals brings, so the crystal may be unstable against one.", "The values with spin–orbit coupling rest on a further run, with no atom moved and the spins started along c. All the others leave it out.", "The hull is built from a list of measured and predicted phases of these elements, in the same method. Most of those were relaxed by a learned potential and then loosely by DFT, which in a few left the potential's cell as it was.", "In our tests the cohesive energies of 22 transition metals missed by 0.4 eV per atom on average, and a compound carries its elements' errors in proportion.", "The states at the Fermi level are averaged over about 0.1 eV.", "A label such as Ru1 counts that element's sites, in the structure's order.", "The formation energy is relative to bcc V, hcp Ru and fcc Ir.", "r²SCAN can give a metal moments that are too large, or that the real one lacks, and can choose the wrong order."], "values": {"formation_energy_eV_per_atom": -0.289, "energy_above_hull_meV_per_atom": 26, "cohesive_energy_eV_per_atom": 6.39, "band_gap_eV": 0.0, "states_at_fermi_level_per_eV_per_atom": 0.93, "unenhanced_sommerfeld_coefficient_mJ_per_K2_per_mol_of_atoms": 2.19, "density_g_per_cm3": 13.63, "volume_Å3_per_atom": 13.56, "magnetic_order": "ferromagnetic", "kind_of_order_is_decided_in_this_method": true, "net_moment_μB_per_formula_unit": 0.34, "formation_energy_with_spin_orbit_eV_per_atom": -0.292, "band_gap_with_spin_orbit_eV": 0.0, "states_at_fermi_level_with_spin_orbit_per_eV_per_atom": 0.95, "dimensions_of_bonding": 3, "is_polar": true, "nearest_neighbours_Å": {"V–Ru": 2.62, "V–Ir": 2.64}, "neighbours": {"V": "8 Ru at 2.62 to 2.73 Å and 4 Ir (2 at 2.64, 1 at 2.69 and 1 at 2.74 Å) [anticuboctahedron]", "Ru1": "4 V (2 at 2.62, 1 at 2.70 and 1 at 2.72 Å), 4 Ru (2 at 2.65, 1 at 2.66 and 1 at 2.76 Å) and 4 Ir (2 at 2.65, 1 at 2.67 and 1 at 2.75 Å) [anticuboctahedron]", "Ru2": "4 V (2 at 2.63, 1 at 2.69 and 1 at 2.73 Å), 6 Ru at 2.65 to 2.76 Å and 2 Ir at 2.69 and 2.74 Å [anticuboctahedron]", "Ir": "4 V (2 at 2.64, 1 at 2.69 and 1 at 2.74 Å), 6 Ru at 2.65 to 2.75 Å and 2 Ir at 2.67 Å [anticuboctahedron]"}, "shortest_distances_of_other_pairs_Å": {"V–V": 3.78}, "lowest_mixture_of_other_formulas": [{"formula": "VRuIr2", "space_group": "Amm2", "share_of_atoms": 0.5, "formation_energy_eV_per_atom": -0.437, "structure_is_from": "OQMD"}, {"formula": "V3Ru5", "space_group": "Pbam", "share_of_atoms": 0.333, "formation_energy_eV_per_atom": -0.29, "structure_is_by_analogy": true}, {"formula": "Ru", "share_of_atoms": 0.167}], "energy_above_that_mixture_meV_per_atom": 26}, "structure": {"cell": {"a": 4.262, "b": 9.391, "c": 5.423}, "sites": [["V", "4b", 0.25, 0.1679, 0], ["Ru", "4b", 0.25, 0.169, 0.4985], ["Ru", "4b", 0.25, 0.4139, 0.7467], ["Ir", "4b", 0.25, 0.4145, 0.2511]], "relaxed_in": "r²SCAN", "before_relaxation": {"source": "a calculated one from the Open Quantum Materials Database", "space_group": "Ama2", "cell": {"a": 4.284, "b": 9.409, "c": 5.439}, "sites": [["V", "4b", 0.25, 0.1676, 0], ["Ru", "4b", 0.25, 0.1693, 0.498], ["Ru", "4b", 0.25, 0.4137, 0.7462], ["Ir", "4b", 0.25, 0.4143, 0.2503]]}}, "notes_on_the_results": {"notes": ["Another structure of this formula, one from OQMD in space group P1, lies 20 meV per atom below the crystal. That structure has a formation energy of −0.309 eV per atom and 13.5 Å³ per atom, and is listed with 8 atoms in its primitive cell. On its own mesh of k-points, that structure's gap is zero in r²SCAN."]}, "run_times": {"relaxation_and_ground_state": ["The learned potential PET-OMat, first guess at the structure, which DFT may not use (8 atoms): 7 s on 4 vCPUs (Intel Xeon).", "r²SCAN single point, 6 runs (8 atoms): from 11 s (300 k-points, light settings) to 32 s (864 k-points) on 4 vCPUs, summing to 2.0 min.", "r²SCAN single point (8 atoms, 864 k-points, spin-polarised): 22 s on 16 vCPUs (AMD EPYC).", "r²SCAN relaxation, 2 runs (8 atoms, 5 steps): 12 s (864 k-points) and 27 s (360 k-points, spin-polarised) on 16 vCPUs (AMD EPYC).", "r²SCAN single point (8 atoms, 300 k-points, spin-polarised, light settings): 3.0 min on 4 vCPUs (AMD EPYC).", "r²SCAN single point, 8 runs (spin-polarised, light settings): from 36 s to 1.7 min (both of those: 16 atoms, 150 k-points) on 16 vCPUs (AMD EPYC), summing to 9.0 min.", "r²SCAN single point with band energies (8 atoms, 864 k-points, bands at 317 k-points, spin-polarised): 31 s on 16 vCPUs (AMD EPYC).", "r²SCAN single point with density of states (8 atoms, 189 k-points, 1,512-point k-mesh for the density of states, spin-polarised): 11 s on 16 vCPUs (AMD EPYC).", "r²SCAN+SOC single point with density of states (8 atoms, 189 k-points, 1,512-point k-mesh for the density of states): 51 s on 16 vCPUs (AMD EPYC).", "Together these used 3.4 vCPU-hours."]}}